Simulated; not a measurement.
{"material": "amorphous SiO₂/largely crystalline HfO₂ with an oxide layer of 50% Al and 50% Tc", "family": "dipole layers between amorphous silica and largely crystalline hafnia", "design": {"dopant": "Tc", "codopant": "Al", "share": 50}, "added_cations_1e14_per_cm2": {"Al": 3.63, "Tc": 3.63}, "method": "Learned potentials made this structure. NEP89 quenched the two films, and PET-MAD relaxed them, and then, with every mass set to 25 u, melted the middle of the stack at 5000 K, held it at 3200 K for 4.5 ps, cooled it to 1400 K in 9 ps and then to 100 K, and relaxed it. r²SCAN at 500 eV (PAW, Γ point, dipole correction) then relaxed it for up to 12 steps, towards 0.12 eV/Å. Atoms tagged 0 stayed where the potentials put them, and those tagged 2 moved as one body. The undoped stacks' and crystalline oxides' values were calculated beforehand in the DFT code, with the same PAW files. A threshold shift is the vacuum step of a blank, which is the same stack with a layer of HfO₂, less this stack's. In trials with Tc alone, no chain of bonds joined the silica to the hafnia in 8 of 11 cells. The shift of such a cell is that of two separate faces with the oxide between them, and not of a bonded gate stack.", "check_against_measurements": "This method missed its check: for six elements, differences between mean shifts were 0.32 V off, where 0.25 was allowed and predicting no change gives 0.44. That supports a large change's direction, and not its size. The other quantities are unchecked. Measured with Al alone, in other stacks: +40 mV for each 10¹⁴/cm² (Suarez-Segovia et al., IEEE Electron Device Letters), and +0.12 V for 0.56 nm of its oxide (Zheng et al., IEEE Transactions on Electron Devices, 2022). No measured shift was compared for Tc.", "limits": "There is no silicon channel, gate metal or fixed charge, and the layer was put at the interface by hand. The potentials have no explicit long-range electrostatics. PET-MAD's energies favour large dipoles more than r²SCAN's do, so it probably exaggerates differences between layers. The slab's free faces can set its gap. The melt's height is fixed by an assumed volume for each oxide, which the added thickness mostly repeats.", "note": "This is one small glass. Its step scatters from glass to glass by 0.6 to 1.2 V, depending on the layer, so only the mean of many is a prediction. A state's shares are as the DFT code divides it among the atoms, and another division would give other shares.", "zero_of_the_shifts": "The blank only adds HfO₂ to HfO₂, which should shift nothing, yet its vacuum step lies 0.26 ± 0.05 V from that of the stack with no layer, for an unknown cause. So the zero of these shifts is unsure by about that much, and those from the blank were mostly more negative than the measured ones.", "left_out_of_the_mean_because": "the gap was under 0.2 eV", "r2SCAN": {"vacuum_step_hafnia_less_silica_eV": -3.04, "slab_gap_eV": 0.049, "highest_filled_state_shares": {"O": 0.94, "Si": 0.02, "Hf": 0.0, "Tc": 0.0, "Al": 0.03}, "lowest_empty_state_shares": {"O": 0.47, "Si": 0.01, "Hf": 0.02, "Tc": 0.5, "Al": 0.0}, "threshold_shift_V": 1.67, "largest_force_left_eV_per_angstrom": 0.085, "dopants": {"Al": {"effective_coordination_number": 3.74, "oxygen_bond_angstrom": 1.766, "share_of_its_oxygens_on_Si": 0.5, "share_of_its_oxygens_on_Hf": 0.44}, "Tc": {"effective_coordination_number": 4.1, "oxygen_bond_angstrom": 1.748, "share_of_its_oxygens_on_Si": 0.06, "share_of_its_oxygens_on_Hf": 0.5}}, "Si_O_Si_bridges": 42, "oxygens_on_one_Si": 12, "O_O_bonds": 0}, "structure_from_the_learned_potentials": {"cell_angstrom": [10.5, 10.5, 31.0], "elements": "O O Si O O O O Si Si O O Si O O O Si O O Si Si Si O O Si O O O Si O O Si Si O O O O O Si Si O O O Si Si O O Si O O Si O O O O O O O O O Si O Si Si O O O O Si Si O O Si Hf O O O Hf Hf O O O Hf O Hf O Hf Hf O O Hf Hf O O O O Hf O O O O Hf Hf O Hf Hf O O O O O O O O O Hf Hf Hf Hf O O O O O Hf O O Hf O O O O Hf O O O Hf Hf O O O Hf O O O Tc Al Tc O Al O Al O O O O O O Tc Tc O O O Al O O O O O O O O O", "tags": "1000101110101100011011011111001100111011010100010001010111100101000010001122121211112122222221222112121221121122111212221221111111121222112212211111111111111111111111111111", "positions_angstrom": [[2.224, 9.217, 18.301], [0.514, 7.755, 8.264], [7.578, 5.099, 6.303], [5.448, 2.96, 7.657], [1.574, 0.886, 12.774], [6.96, 9.418, 6.085], [9.55, 7.56, 11.791], [10.04, 1.197, 15.857], [2.766, 0.48, 9.782], [1.35, 4.02, 5.718], [3.809, 8.412, 12.515], [0.034, 3.964, 6.703], [1.405, 1.258, 10.224], [5.76, 10.159, 12.518], [3.249, 5.728, 5.948], [6.077, 6.374, 8.556], [7.47, 6.648, 5.729], [9.636, 6.122, 9.717], [0.512, 1.0, 11.567], [3.808, 7.034, 6.713], [4.426, 3.807, 11.515], [9.733, 2.612, 15.191], [5.039, 7.69, 5.884], [9.079, 9.074, 11.515], [0.196, 5.108, 11.878], [9.927, 2.057, 12.057], [7.362, 1.328, 10.689], [6.498, 6.028, 11.656], [6.71, 7.757, 7.989], [0.316, 5.029, 7.894], [7.908, 0.379, 9.54], [4.087, 10.001, 12.534], [4.504, 6.445, 8.086], [2.979, 3.756, 7.79], [8.194, 9.376, 10.17], [3.576, 0.01, 11.098], [8.011, 5.414, 11.778], [4.164, 3.02, 8.614], [9.454, 6.012, 11.316], [7.463, 1.856, 13.493], [4.05, 3.232, 5.466], [1.762, 5.977, 9.989], [5.555, 2.891, 6.05], [2.918, 7.536, 13.566], [9.461, 0.794, 8.897], [3.743, 1.508, 9.022], [9.966, 0.881, 7.367], [10.388, 9.993, 11.442], [0.534, 10.145, 7.054], [2.902, 4.169, 6.198], [2.411, 9.718, 8.794], [6.191, 6.318, 10.116], [6.595, 4.036, 5.538], [5.346, 5.013, 12.166], [0.008, 2.388, 7.09], [8.158, 9.435, 12.815], [6.463, 7.464, 12.385], [2.808, 4.101, 11.694], [2.295, 6.384, 12.655], [0.559, 6.25, 8.905], [9.084, 4.483, 6.137], [6.695, 8.863, 13.155], [1.488, 8.949, 7.708], [4.607, 3.876, 9.896], [8.576, 0.774, 6.557], [6.12, 1.372, 5.875], [6.996, 5.216, 7.838], [7.029, 0.372, 6.811], [1.782, 5.362, 11.54], [2.605, 8.134, 6.822], [6.599, 0.377, 8.436], [6.583, 7.89, 6.365], [1.994, 5.433, 20.053], [8.165, 0.219, 19.84], [6.529, 5.568, 25.526], [1.61, 0.32, 23.72], [4.533, 3.897, 21.452], [2.721, 9.067, 24.002], [2.951, 5.571, 21.894], [9.387, 3.818, 23.522], [8.723, 8.153, 19.532], [1.643, 10.376, 14.387], [8.12, 8.996, 21.87], [9.488, 3.618, 21.429], [4.086, 2.07, 25.491], [6.859, 9.143, 20.114], [0.134, 0.317, 25.107], [4.14, 0.321, 23.526], [9.335, 2.07, 25.482], [2.724, 2.07, 24.011], [7.971, 5.567, 23.998], [9.334, 5.573, 25.478], [6.53, 9.063, 25.527], [2.961, 2.274, 21.867], [1.278, 2.068, 25.534], [5.385, 0.314, 25.111], [4.137, 3.817, 23.527], [2.562, 0.412, 20.23], [0.728, 7.006, 20.337], [6.856, 3.816, 23.72], [1.82, 8.826, 20.193], [5.384, 7.315, 25.105], [1.134, 0.817, 16.273], [5.385, 3.816, 25.112], [7.972, 2.067, 24.004], [7.191, 9.497, 17.907], [1.63, 2.36, 18.9], [1.607, 3.818, 23.721], [8.79, 5.55, 21.664], [5.753, 6.609, 16.9], [9.384, 7.317, 23.515], [6.857, 0.316, 23.717], [5.297, 10.353, 19.37], [8.8, 3.4, 19.452], [9.383, 0.307, 21.416], [0.132, 3.818, 25.11], [4.913, 6.128, 18.552], [2.721, 5.57, 24.005], [1.276, 5.57, 25.528], [9.388, 0.322, 23.52], [0.192, 9.208, 21.457], [4.135, 7.315, 23.521], [6.529, 2.064, 25.531], [4.325, 0.46, 21.316], [8.254, 2.078, 21.943], [5.883, 7.392, 19.767], [2.146, 0.69, 18.072], [3.881, 7.046, 14.75], [3.612, 0.043, 13.983], [9.992, 0.297, 14.486], [5.49, 9.213, 21.618], [0.132, 7.317, 25.102], [3.005, 8.897, 21.84], [1.604, 7.318, 23.71], [4.087, 9.066, 25.477], [7.971, 9.067, 23.997], [4.545, 7.304, 21.489], [9.096, 0.743, 17.113], [6.855, 7.317, 23.709], [1.278, 9.065, 25.527], [9.496, 7.46, 21.307], [9.336, 9.068, 25.472], [4.085, 5.57, 25.482], [3.325, 7.161, 19.812], [1.838, 5.102, 16.754], [6.464, 1.495, 12.169], [5.499, 0.011, 17.414], [3.188, 6.076, 17.318], [9.148, 1.898, 13.612], [3.782, 4.502, 19.608], [5.236, 7.655, 15.62], [6.351, 8.596, 14.683], [4.965, 2.406, 12.068], [2.355, 3.568, 16.296], [0.903, 4.023, 20.896], [5.563, 5.553, 21.667], [6.329, 0.652, 16.131], [7.434, 3.395, 18.345], [9.079, 9.659, 18.195], [6.593, 1.923, 18.314], [4.025, 1.046, 17.422], [6.326, 4.626, 18.898], [1.681, 2.202, 20.627], [0.176, 1.766, 21.357], [7.905, 3.796, 16.805], [0.047, 10.224, 19.076], [5.388, 2.111, 21.153], [9.725, 8.596, 17.085], [1.006, 5.81, 15.492], [4.755, 9.069, 16.789], [1.704, 8.458, 14.158], [0.865, 5.034, 18.216]]}, "structure_after_r2SCAN": {"cell_angstrom": [10.5, 10.5, 31.0], "elements": "O O Si O O O O Si Si O O Si O O O Si O O Si Si Si O O Si O O O Si O O Si Si O O O O O Si Si O O O Si Si O O Si O O Si O O O O O O O O O Si O Si Si O O O O Si Si O O Si Hf O O O Hf Hf O O O Hf O Hf O Hf Hf O O Hf Hf O O O O Hf O O O O Hf Hf O Hf Hf O O O O O O O O O Hf Hf Hf Hf O O O O O Hf O O Hf O O O O Hf O O O Hf Hf O O O Hf O O O Tc Al Tc O Al O Al O O O O O O Tc Tc O O O Al O O O O O O O O O", "tags": "1000101110101100011011011111001100111011010100010001010111100101000010001122121211112122222221222112121221121122111212221221111111121222112212211111111111111111111111111111", "positions_angstrom": [[2.231, 9.833, 18.28], [0.514, 7.755, 8.264], [7.578, 5.099, 6.303], [5.448, 2.96, 7.657], [1.532, 1.2, 12.724], [6.96, 9.418, 6.085], [9.586, 7.644, 11.79], [10.086, 1.647, 15.712], [2.73, 0.501, 9.745], [1.35, 4.02, 5.718], [3.861, 8.5, 12.563], [0.034, 3.964, 6.703], [1.368, 1.3, 10.146], [5.758, 10.249, 12.437], [3.249, 5.728, 5.948], [6.077, 6.374, 8.556], [7.47, 6.648, 5.729], [9.645, 6.138, 9.737], [0.473, 1.146, 11.492], [3.808, 7.034, 6.713], [4.418, 3.875, 11.51], [9.68, 2.994, 14.979], [5.039, 7.69, 5.884], [9.098, 9.159, 11.554], [0.207, 5.203, 11.935], [9.863, 2.214, 11.903], [7.357, 1.396, 10.651], [6.51, 6.086, 11.66], [6.71, 7.757, 7.989], [0.316, 5.029, 7.894], [7.908, 0.412, 9.524], [4.09, 10.094, 12.501], [4.504, 6.445, 8.086], [2.979, 3.756, 7.79], [8.203, 9.44, 10.22], [3.477, 0.042, 11.102], [8.029, 5.499, 11.812], [4.164, 3.02, 8.614], [9.47, 6.089, 11.333], [7.428, 1.967, 13.419], [4.05, 3.232, 5.466], [1.76, 6.03, 10.012], [5.555, 2.891, 6.05], [2.805, 7.745, 13.544], [9.461, 0.794, 8.897], [3.743, 1.508, 9.022], [9.966, 0.881, 7.367], [10.388, 10.118, 11.537], [0.534, 10.145, 7.054], [2.902, 4.169, 6.198], [2.411, 9.718, 8.794], [6.2, 6.359, 10.124], [6.595, 4.036, 5.538], [5.366, 5.057, 12.168], [0.008, 2.388, 7.09], [8.161, 9.493, 12.856], [6.46, 7.521, 12.406], [2.82, 4.215, 11.743], [2.271, 6.509, 12.696], [0.559, 6.25, 8.905], [9.084, 4.483, 6.137], [6.671, 8.954, 13.113], [1.488, 8.949, 7.708], [4.589, 3.898, 9.896], [8.576, 0.774, 6.557], [6.12, 1.372, 5.875], [6.996, 5.216, 7.838], [7.029, 0.372, 6.811], [1.785, 5.462, 11.57], [2.605, 8.134, 6.822], [6.599, 0.377, 8.436], [6.583, 7.89, 6.365], [2.004, 6.086, 20.027], [8.209, 0.828, 19.787], [6.557, 6.224, 25.529], [1.638, 0.976, 23.723], [4.546, 4.527, 21.465], [2.749, 9.722, 24.005], [2.948, 6.215, 21.888], [9.414, 4.474, 23.525], [8.734, 8.78, 19.544], [1.625, 10.661, 14.293], [8.14, 9.654, 21.871], [9.545, 4.267, 21.429], [4.114, 2.726, 25.494], [6.866, 9.766, 20.101], [0.162, 0.972, 25.111], [4.168, 0.976, 23.529], [9.363, 2.725, 25.485], [2.752, 2.725, 24.014], [7.999, 6.223, 24.002], [9.362, 6.228, 25.481], [6.558, 9.718, 25.53], [2.975, 2.908, 21.845], [1.306, 2.724, 25.538], [5.413, 0.97, 25.114], [4.165, 4.472, 23.53], [2.6, 1.05, 20.179], [0.75, 7.655, 20.343], [6.884, 4.471, 23.723], [1.858, 9.467, 20.192], [5.412, 7.97, 25.108], [1.162, 1.313, 16.178], [5.412, 4.471, 25.115], [8.0, 2.722, 24.007], [7.19, 10.057, 17.918], [1.642, 2.943, 18.831], [1.635, 4.473, 23.724], [8.838, 6.195, 21.662], [5.611, 7.016, 16.905], [9.412, 7.972, 23.518], [6.885, 0.972, 23.72], [5.315, 10.966, 19.324], [8.837, 4.022, 19.462], [9.38, 0.967, 21.418], [0.16, 4.473, 25.113], [4.883, 6.706, 18.627], [2.749, 6.225, 24.008], [1.304, 6.226, 25.532], [9.416, 0.977, 23.523], [0.208, 9.874, 21.42], [4.163, 7.971, 23.524], [6.557, 2.72, 25.534], [4.336, 1.108, 21.311], [8.295, 2.733, 21.935], [5.902, 8.027, 19.756], [2.177, 1.288, 17.987], [3.619, 7.38, 14.9], [3.594, 0.199, 13.925], [9.976, 0.616, 14.454], [5.51, 9.874, 21.615], [0.16, 7.973, 25.105], [3.028, 9.579, 21.852], [1.631, 7.974, 23.713], [4.115, 9.721, 25.48], [7.999, 9.722, 24.0], [4.573, 7.965, 21.51], [9.147, 1.251, 17.026], [6.883, 7.972, 23.712], [1.306, 9.72, 25.53], [9.521, 8.11, 21.301], [9.364, 9.724, 25.475], [4.113, 6.226, 25.485], [3.35, 7.825, 19.868], [1.655, 5.825, 16.827], [6.43, 1.563, 12.103], [5.493, 0.479, 17.355], [2.999, 6.705, 17.589], [9.104, 2.142, 13.464], [3.78, 5.097, 19.632], [5.066, 8.013, 15.603], [6.226, 8.813, 14.634], [4.925, 2.454, 12.056], [2.132, 4.352, 16.181], [0.961, 4.639, 20.874], [5.563, 6.201, 21.639], [6.357, 1.072, 16.071], [7.491, 4.061, 18.333], [9.114, 10.288, 18.172], [6.699, 2.575, 18.201], [4.081, 1.58, 17.335], [6.35, 5.229, 18.947], [1.713, 2.829, 20.571], [0.206, 2.386, 21.3], [8.018, 4.536, 16.832], [0.062, 10.833, 19.045], [5.418, 2.744, 21.174], [9.727, 9.122, 17.154], [0.77, 6.683, 15.703], [4.749, 9.512, 16.814], [1.586, 8.765, 13.928], [0.708, 5.589, 18.287]]}, "run_times": ["melt and quench of 2 cells with the learned potential PET-MAD, 64 runs (172 atoms): 3,551 to 6,414 s each on 4 vCPUs (AMD EPYC, Intel Xeon).", "r²SCAN relaxation, 128 runs (172 atoms): 168 to 1,793 s each on 16 vCPUs (AMD EPYC, Intel Xeon).", "HSE06 single point, 2 runs (172 atoms): 1,101 to 1,253 s each on 16 vCPUs (AMD EPYC, Intel Xeon)."]}